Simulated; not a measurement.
{"material": "amorphous Ge₄₉Se₅₁", "family": "infrared chalcogenide glasses", "design": {"base": "Se", "second": "Ge", "second_percent": 49, "third": null, "third_percent": 0, "fourth": null, "fourth_percent": 0}, "nominal_atomic_percent": {"Ge": 49.0, "Se": 51.0}, "method": "A learned potential (a NEP) cooled 6 melts of about 100 atoms (starting temperature 1200 K) at 0.7 K/ps, under 0.3 GPa, and another, PET-MAD, annealed them. r²SCAN+rVV10 then relaxed each glass's atoms and volume at 0 K. The melts were cooled under a load, which was chosen to bring six trial glasses near their measured densities. So fast a quench leaves more disorder than a real glass has, and the composition may really crystallise or unmix. VASP then calculated the cells in r²SCAN+rVV10 at one k-point, without spin. A cell counts as relaxed if no force is over 0.15 eV/Å. A learned potential proposes how the ions follow a strain or a field, and directions in which it slides are pinned. That can leave one cell's modulus a fifth too high. The moduli are Voigt's averages, an upper bound. Neighbours are counted within 0.4 Å of the sum of their covalent radii but not across four-membered rings, and their means are over the atoms. The mean bond length averages each kind of bond's median. The formation energy is from the elements' crystals and molecules, whose runs had their own cutoff and k-meshes, with no correction. The electrons' responses are plain r²SCAN's. The spectrum is of independent electrons on a finer mesh, with the empty bands raised by HSE06's shift. Tauc's line is fitted where α is 100,000 to 400,000 per cm. The index is at 1550 nm, from that spectrum alone. The index leaves out the defects' absorption, below the Tauc gap or under 0.25 eV in r²SCAN. From that cut up to the foot of the range of Tauc's fit, or to 0.2 eV above the cut if that is higher, ε₂ is capped by a curve of Tauc's form, (1 − cut/E)², which is scaled to meet the spectrum there, so that ε₂ falls to zero with no step. That shape is a choice. The index's standard error holds the cut and the cap still. A nearly gapless cell's index can be a fifth from the others'.", "check_against_measurements": {"summary": "Against measurements on chalcogenide films and glasses, this method's mean error, and its root-mean-square error in a change, were: density 3% low and 4% (32 cases, and 1 with no value); Young's modulus 14% low and 20% (32 cases); index 7% high and 11% (18 cases); dielectric constant κ 4% high and 24% (8 cases, and 2 with no value); Tauc gap 22% low and 29% (27 cases). Over amorphous materials of all sorts, they were 1% high and 2% for 50 bond lengths, and 1% high and 13% for 53 coordination numbers. Between like materials the Tauc gap did no better than predicting no change. There were too few cases to judge dielectric constant κ. No formation energy or thermal conductivity was compared. The check didn't have the cap on the spectrum, so the errors with that are untested.", "properties": {"density": {"bar": "met", "least_change_taken_as_resolved": "10%"}, "Young's modulus": {"bar": "missed, with an error in a change of 20%, against a bar of 13% and 44% for predicting no change", "least_change_taken_as_resolved": "22%"}, "refractive index": {"bar": "missed, with an error in a change of 11%, against a bar of 3.5% and 22% for predicting no change", "least_change_taken_as_resolved": "13%"}, "mean bond length": {"bar": "missed, with an error in a change of 2.7% among films, against a bar of 2% and 22% for predicting no change", "least_change_taken_as_resolved": "4%"}, "mean coordination number": {"bar": "missed, with an error in a change of 13% (15% among films), against a bar of 10% and 69% for predicting no change", "least_change_taken_as_resolved": "17%"}}, "failed": {"Tauc gap, between like materials": "an error in a change of 29%, against a bar of 9% and 24% for predicting no change"}}, "density_g_per_cm3": {"mean": 4.755, "standard_error": 0.017, "cells": 6}, "youngs_modulus_gpa": null, "refractive_index": {"mean": 3.403, "standard_error": 0.026, "cells": 4}, "static_dielectric_constant": {"mean": 20.322, "standard_error": 0.027, "cells": 3}, "tauc_gap_ev": {"mean": 0.9, "standard_error": 0.066, "cells": 4}, "mean_coordination": {"mean": 2.99, "standard_error": 0.015, "cells": 6}, "mean_bond_length_angstrom": {"mean": 2.493, "standard_error": 0.005, "cells": 6}, "formation_energy_ev_per_atom": {"mean": -0.127, "standard_error": 0.002, "cells": 6}, "reuss_lower_bound_on_youngs_modulus_gpa": null, "neighbours": {"Ge": {"Ge": {"number": 0.986, "median_distance_angstrom": 2.547}, "Se": {"number": 2.558, "median_distance_angstrom": 2.483}}, "Se": {"Ge": {"number": 2.458, "median_distance_angstrom": 2.483}}}, "spectrum": {"note": "Near and below the gap it includes the defect states that so fast a quench leaves. There one cell's transition can dominate, and so coarse a mesh can exaggerate it. Points that those lowest transitions dominate are left out.", "photon_energy_ev": [0.9, 1.4, 1.9, 2.4, 2.9, 3.4, 3.9], "epsilon_2": [1.39, 3.252, 5.548, 7.706, 9.255, 10.778, 12.01]}, "each_cells_hse06_gap_between_levels_at_gamma_ev": [0.82, 0.546, 1.064, 1.292], "hse06_shift_of_the_spectrum_ev": 0.367, "each_cells_refractive_index": [3.45, 3.437, 3.389, 3.334], "notes_on_the_results": {"why_null": "Values of youngs_modulus_gpa and reuss_lower_bound_on_youngs_modulus_gpa that aren't known to be sound are left out.", "remarks": ["Cell 2 gave no response to a field. Its gap in r²SCAN is under 0.25 eV, which is too narrow for a finite field.", "HSE06's highest filled and lowest empty levels at Γ may be a defect's.", "HSE06's shift is how much further apart it puts the six levels on each side of the gap, on average, than r²SCAN does.", "Tauc's line is fitted to the cells' mean r²SCAN spectrum of independent electrons, raised by HSE06's shift, where α is 100,000 to 400,000 cm⁻¹.", "The cells that have a spectrum have a mean density of 4.767 g/cm³.", "The index depends on the place and the shape of its cut. With a linear ramp from 0.2 eV below the cut to 0.2 eV above it, in place of the cap, it would be 3.485."]}, "run_times": ["melt and quench on a learned NEP in LAMMPS, and an anneal on PET-MAD-S 1.6, 6 runs (100 atoms): 728 to 749 s each on 4 vCPUs (Intel Xeon).", "r²SCAN+rVV10 relaxation in VASP, 6 runs (100 atoms): 637 to 1,868 s each on 16 vCPUs (AMD EPYC, Intel Xeon).", "r²SCAN response to a field in VASP, 3 runs (100 atoms): 1,366 to 2,094 s each on 16 vCPUs (AMD EPYC, Intel Xeon).", "r²SCAN+rVV10 force constants in VASP, 3 runs (100 atoms): 502 to 652 s each on 16 vCPUs (AMD EPYC).", "r²SCAN+rVV10 elastic constants in VASP, 6 runs (100 atoms): 637 to 1,465 s each on 16 vCPUs (AMD EPYC, Intel Xeon).", "HSE06 levels in VASP, 4 runs (100 atoms): 91 to 178 s each on 16 vCPUs (AMD EPYC, Intel Xeon).", "r²SCAN optical spectrum in VASP, 4 runs (100 atoms): 402 to 771 s each on 16 vCPUs (AMD EPYC, Intel Xeon).", "r²SCAN response to a field in VASP, with no result: 102 s on 16 vCPUs (Intel Xeon)."]}